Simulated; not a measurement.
{"formula": "Hg3Tl4S2", "space_group": "C2/m", "property": "orbital make-up of the electronic states", "method": {"name": "r²SCAN+rVV10, with Löwdin's projections of the states", "program": "our DFT code", "known_error": "In our tests on 61 crystals, our DFT code and VASP agreed within 0.05 eV on a centre and 1 point on a share nine times in ten, but another choice of orbitals often changes a share by 10 to 60% of itself, and typically moves a centre by 0.1 eV, or by 0.3 for an early metal's d and 0.7 for a metal's p."}, "notes": ["Our DFT code projects the states on free atoms' orbitals, made orthogonal by Löwdin's method, and our own script averages over energy, so counts and shares are approximate.", "A shell's centre is the mean energy of the middle 80% of its filled states, over all its element's atoms, and its marks are the means around their 10% and 90% points. Its count includes its share of the bonds, so a formally empty shell has one too.", "Energies are from the Fermi level, and states are counted down to −17 eV. A shell may have gaps between its marks, so its centre is a mean and needn't be a level. Weight in a distant band can pull a mark far out, and the centre too.", "Densities of states are of both spins, and are converged to about 5%, except beside narrow peaks and in dips. Those at the Fermi level are averaged over about 0.1 eV, so beside a steep edge they take in its tail.", "The rest of the states lies in shells that aren't named, such as most elements' outer s, or in no orbital, as between the atoms. Most metals' empty p shells aren't projected on, so their neighbours' counts and shares take in part of that weight.", "These states are calculated without spin–orbit coupling, which would split Hg 5d and Tl 6p."], "values": {"filled_shells": {"Hg 5d": {"electrons_per_atom": 9.9, "centre_eV": -7.05, "lower_mark_eV": -7.5, "upper_mark_eV": -6.5}, "Tl 6s": {"electrons_per_atom": 1.8, "centre_eV": -5.37, "lower_mark_eV": -7.8, "upper_mark_eV": -1.4}, "Tl 6p": {"electrons_per_atom": 1.4, "centre_eV": null, "lower_mark_eV": null, "upper_mark_eV": -1.4}, "S 3p": {"electrons_per_atom": 4.6, "centre_eV": -2.65, "lower_mark_eV": -6.2, "upper_mark_eV": -1.1}}, "states_at_the_fermi_level_per_eV_per_atom": 0.11, "mean_states_per_eV_per_atom_in_ranges_from_the_fermi_level": {"−1.5 to 0 eV": 0.3, "−0.3 to 0 eV": 0.088, "0 to 0.3 eV": 0.15, "0 to 1.5 eV": 0.29}, "shares_at_the_fermi_level_percent": {"Tl 6p": 47, "S 3p": 18, "Tl 6s": 12, "Hg 5d": 1, "the rest": 22}, "states_at_the_fermi_level_per_eV_per_atom_of_its_element": {"Hg 5d": 0.002, "Tl 6s": 0.031, "Tl 6p": 0.12, "S 3p": 0.089}}, "structure": {"cell": {"a": 13.319, "b": 4.075, "c": 9.539, "beta": 99.13}, "sites": [["Hg", "2a", 0, 0, 0], ["Hg", "4i", 0.3362, 0, 0.517], ["Tl", "4i", 0.0319, 0, 0.6895], ["Tl", "4i", 0.3211, 0, 0.8602], ["S", "4i", 0.3327, 0, 0.1791]], "relaxed_in": "r²SCAN+rVV10", "starting_structure": "a calculated one from the Alexandria database"}, "ground_state": {"method": "r²SCAN+rVV10", "program": "our DFT code", "energy_above_hull_meV_per_atom": 74, "magnetic_order": "none"}, "notes_on_the_results": {"notes": ["Part of Tl 6p lies far down, among the s bands, which pull its lower mark down to −10.9 eV, and can pull its centre too, which comes out at −4.12 eV, so neither is given as a value.", "Within 1.5 eV of the Fermi level the density of states, per eV and atom and averaged over about 0.1 eV, is highest (0.57) at −1.40 eV. Within 1.5 eV of the Fermi level it is lowest (0.086) at −0.15 eV.", "The remaining notes are on the crystal's structure and ground state.", "Spin–orbit coupling takes the ground state's density of states at the Fermi level from 0.11 to 0.14 per eV per atom."]}, "run_times": {"this_property": ["Our DFT code, r²SCAN+rVV10 single point with density of states (9 atoms, 324 k-points, 2,023-point k-mesh for the density of states): 1.8 min on 16 vCPUs (Intel Xeon)."]}}